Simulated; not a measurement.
{"formula": "ScZrN2", "space_group": "R-3m", "property": "electron–phonon coupling and superconductivity", "method": {"name": "Harmonic phonons and their coupling to the electrons by linear response in r²SCAN, without spin–orbit coupling, and then the isotropic Eliashberg equations, with an assumed μ* of 0.13, the conventional value (arXiv:cond-mat/9604124), which we take at the phonons' root mean square energy", "program": "dft", "known_error": "In our tests on 39 superconductors it gave 0.3 to 5.5 times the measured transition temperature, and typically 1.3 times, on 20 its λ was typically 1.5 times the value inferred from experiment, and a few metals that hardly superconduct, or don't, got transitions of up to 12 K."}, "notes": ["The mesh of phonons stands for a supercell 13 Å wide. The electrons' smearing of 0.4 eV, with which the phonons were calculated, can hide a weak charge-density wave. For the sums over the Fermi surface, the phonons and their coupling were interpolated onto a much denser mesh.", "Our own script gets the gap at 0 K, which is Δ and not 2Δ, from the isotropic transition by Mitrović's fit, the coherence length from that gap, and the penetration depth from λ and the plasma energy, as means over directions for a crystal without defects."], "structure": {"cell": {"a": 3.21, "c": 15.741}, "sites": [["Sc", "3a", 0, 0, 0], ["Zr", "3b", 0, 0, 0.5], ["N", "6c", 0, 0, 0.2501]], "relaxed_in": "r²SCAN", "starting_structure": "a calculated one from the Alexandria database"}, "values": {"electron_phonon_coupling_lambda": 0.54, "lambda_by_the_element_that_moves": {"Sc": 0.13, "Zr": 0.17, "N": 0.24}, "three_lowest_branches_share_of_lambda_percent": 30, "most_strongly_coupled_share_of_the_zone_that_gives_half_of_lambda_percent": 36, "superconducting_temperature_K": 4.3, "superconducting_temperature_at_other_mu_star_K": {"0.10": 6.8, "0.16": 2.4}, "superconducting_temperature_anisotropic_K": 4.1, "superconducting_temperature_by_mcmillans_formula_K": 4.8, "superconducting_temperature_by_allen_and_dynes_formula_K": 4.9, "superconducting_gap_meV": 0.65, "gap_spread_percent": 36, "london_penetration_depth_nm": 37, "coherence_length_nm": 190, "sommerfeld_coefficient_with_phonon_enhancement_mJ_per_K2_per_mol_of_formula_units": 3.5, "states_of_both_spins_at_fermi_level_per_eV_per_atom": 0.24, "plasma_energy_eV": 6.5, "root_mean_square_fermi_speed_1e6_m_per_s": 0.89, "coupling_weighted_logarithmic_mean_phonon_energy_meV": 39, "coupling_weighted_root_mean_square_phonon_energy_meV": 46, "lambda_times_mean_square_phonon_energy_meV2": 1200, "phonon_energy_below_which_half_of_lambda_lies_meV": 39, "highest_phonon_energy_meV": 75}, "ground_state": {"method": "r²SCAN", "program": "dft", "energy_above_hull_meV_per_atom": 11, "magnetic_order": "none"}, "notes_on_the_results": {"notes": ["The anisotropic transition temperature is from equations that let the gap vary over the Fermi surface, and follow the density of states away from the Fermi level. At a quarter of that temperature, the middle 90% of the states at the Fermi level have gaps of 0.48 to 0.70 meV, a spread of 36% of their mean.", "With an eighth of the points on the mesh for the Fermi surface, λ comes out 2% lower, and the transition 0.3 K lower. The density of states on the mesh for the Fermi surface is 6% above the converged one, so λ is probably about as much too high. The figure that is given for the states at the Fermi level is the converged one, and not the mesh's. The phonons' own mesh wasn't refined.", "The remaining notes are on the crystal's structure and ground state.", "The crystal lies 11 meV per atom above another structure of this formula, one from OQMD in space group P4/mmm."]}, "run_times": {"this_property": ["r²SCAN single point (4 atoms, 196 k-points): 2 s on 4 vCPUs (Intel Xeon 6975P-C).", "r²SCAN relaxation (4 atoms, 864 k-points, 2 steps): 8 s on 16 vCPUs (Intel Xeon).", "r²SCAN relaxation (4 atoms, 5,324 k-points, 4 steps): 16 s on 4 vCPUs (AMD EPYC 9R45).", "r²SCAN DFPT electron–phonon coupling with its ground state, Boltzmann resistivity and Eliashberg equations (4 atoms, 864 k-points, 32-point q-mesh, 16,384-point fine k- and q-mesh): 21 min on 16 vCPUs (AMD EPYC).", "Together these used 5.5 vCPU-hours."]}}